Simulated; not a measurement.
{"formula": "Rh2SnSb", "space_group": "P2_1/m", "property": "electric field gradients and quadrupole couplings", "method": {"name": "r²SCAN", "program": "dft", "known_error": "In our tests on 74 crystals, 83 quadrupole couplings of various elements lay typically 10% from the measured ones, and within 25% four times in five, though small ones can be far off."}, "notes": ["The gradients are for atoms at rest. Vzz is the tensor's principal value of largest size. A coupling is the size of eQVzz/h, for the isotope's tabulated quadrupole moment Q (Stone, IAEA, INDC(NDS)-0833, 2021). A site's number counts its element's sites in the structure's order.", "Spin–orbit coupling is left out, which can move the gradients at and beside Sn and Sb. In our tests it moved some heavy elements' by next to nothing, and Bi's in Bi₂Se₃ by over half."], "caution": "Some of these results are doubtful; see the notes after them.", "values": {"sites": {"Rh1": {"Vzz_1e21_V_per_m2": 4.11, "asymmetry": 0.66}, "Rh2": {"Vzz_1e21_V_per_m2": 3.36, "asymmetry": 0.85}, "Sn": {"Vzz_1e21_V_per_m2": 7.55, "asymmetry": 0.92}, "Sb": {"Vzz_1e21_V_per_m2": 12.3, "asymmetry": 0.85, "Vzz_axis": "at 86° to its shortest bond (to Rh)", "isotope": "121Sb", "quadrupole_coupling_size_MHz": 161, "highest_NQR_line_MHz": 43.7}}}, "structure": {"cell": {"a": 5.831, "b": 3.877, "c": 6.564, "beta": 90.02}, "sites": [["Rh", "2e", 0.0049, 0.25, 0.2896], ["Rh", "2e", 0.5069, 0.25, 0.1985], ["Sn", "2e", 0.6962, 0.25, 0.5841], ["Sb", "2e", 0.2015, 0.25, 0.9115]], "relaxed_in": "r²SCAN", "starting_structure": "a calculated one from the Open Quantum Materials Database"}, "ground_state": {"method": "r²SCAN", "program": "dft", "energy_above_hull_meV_per_atom": 0, "magnetic_order": "none"}, "notes_on_the_results": {"notes": ["By Löwdin's projections, Sb's p orbital along the axis of Vzz holds 1.01 electrons, and the two across it 1.09 each on average. These counts move charge from anions to cations, so they compare only between sites with like neighbours, and to about 0.03 electron. In our tests an imbalance of under 0.2 electron followed the gradient poorly.", "At Rh1, Rh2 and Sn, a coarser mesh of k-points may change the gradient by up to a quarter, or by 0.04 × 10²¹ V/m² where it is small.", "Where the asymmetry is near 1, Vzz's sign and axis say little."]}, "run_times": {"this_property": ["r²SCAN single point with electric field gradients, 2 runs (8 atoms): 21 s (1,232 k-points) and 28 s (2,700 k-points) on 16 vCPUs (AMD EPYC).", "r²SCAN single point (8 atoms, 600 k-points): 15 s on 16 vCPUs (AMD EPYC).", "Together these used 17 vCPU-minutes."]}}